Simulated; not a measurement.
{"formula": "NiPtNbO6", "space_group": "P4_2nm", "property": "magnetic moments under pressure", "method": {"name": "r²SCAN+U (U = 2.4 eV on Ni), from cells of slightly less and more volume with the shape and atoms relaxed, at 0 K", "program": "dft", "known_error": "In our tests of r²SCAN on three strongly magnetic metals, the net moment's fall with pressure was within 12% of the measured one in two of them, but three times too small in YFe₂, and in 29 crystals whose d ln m/d ln V was 1 or more, another meta-GGA found no magnetic order in half, and typically differed by a factor of two in the rest."}, "notes": ["The values leave out spin–orbit coupling.", "The remaining notes are on the crystal's structure and ground state.", "r²SCAN+U can choose the wrong magnetic order, or give one to a crystal that really has none."], "caution": "Some of these results are doubtful; see the notes after them.", "structure": {"cell": {"a": 4.657, "c": 9.166}, "sites": [["Ni", "2a", 0, 0, 0], ["Pt", "2a", 0, 0, 0.3338], ["Nb", "2a", 0, 0, 0.673], ["O", "4c", 0.1902, 0.1902, 0.5024], ["O", "4c", 0.1948, 0.1948, 0.1706], ["O", "4c", 0.2038, 0.2038, 0.8273]], "relaxed_in": "r²SCAN+U (U = 2.4 eV on Ni)", "starting_structure": "a calculated one from the Alexandria database"}, "values": {"log_moment_slope_with_log_volume": null, "hydrostatic_bulk_modulus_GPa": 197}, "ground_state": {"method": "r²SCAN+U", "program": "dft", "energy_above_hull_meV_per_atom": 61, "magnetic_order": "ferromagnetic", "kind_of_order_is_decided_in_this_method": false}, "notes_on_the_results": {"notes": ["With 2% less and more volume (steps of 0.02 in ln V), and the shape and atoms relaxed, in the same magnetic order, the pressure changes by +4.06 and −3.81 GPa, which is a bulk modulus of 197 GPa. Each 1% of volume changes a by 0.40% and c by 0.20%.", "The integral of the spin density's size, which is 0.35 μB per atom, changes by −3.70% when squeezed and by +1.02% when stretched. Those make no single slope, as where the spin state changes. The squeezed side alone gives a d ln m/d ln V of 1.85 and the stretched side 0.51, and neither counts as a result.", "The remaining notes are on the crystal's structure and ground state.", "The magnetic order is undecided, since the lowest states are too close to rank with confidence.", "The crystal comes out as a metal with its U, which suits insulators: a U favours moments, and an order of charges or orbitals that would open a gap can be missed.", "Spin–orbit coupling takes the ground state's density of states at the Fermi level from 0.30 to 0.43 per eV per atom."]}, "run_times": {"this_property": ["r²SCAN+U relaxation in a fixed cell, 5 runs (18 atoms, 432 k-points, spin-polarised): from 45 s (3 steps) to 80 s (5 steps) on 16 vCPUs (AMD EPYC), summing to 5.3 min."]}}